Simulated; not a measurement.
{"material": "amorphous Sb₂₅Te₆₆Se₉", "family": "chalcogenide glasses", "design": {"Ge": 0, "As": 0, "Sb": 25, "Si": 0, "Ga": 0, "chalcogens": {"Te": 88, "Se": 12}}, "nominal_atomic_percent": {"Sb": 25, "Te": 66.0, "Se": 9.0}, "method": "One small cell of this glass, which a learned potential quenched from the melt. r²SCAN-D3 in the DFT code relaxed the atoms without spin, in a cell whose volume the potential had set, and HSE06 was run on the result. A gap lies between a cell's highest filled and lowest empty levels at Γ. The gap without tail states leaves about four orbitals per hundred atoms out of each band. The formation energy is from the elements' crystals, with no correction. The quench is many orders of magnitude faster than any real melt's, and the glass has no hydrogen or pores, so a deposited film may be denser or lighter. This composition may crystallise or unmix when it is really melted. In tests r²SCAN-D3 lowered the potential's resting cells by 20 to 75 meV/atom, so the potential's structures are approximate. No glass with Sb and without Ge was compared with measurements. In such selenides this potential has given Sb four Se at 2.72 Å, where measured Ge–Ga–Sb–Se glasses have three at 2.58 Å, so this network may be its artefact.", "check_against_measurements": "None of these values has been checked against measurements.", "atoms_in_the_cell": {"Sb": 20, "Se": 8, "Te": 54}, "shows_crystalline_order": false, "formation_energy_ev_per_atom": 0.004, "r2scan_gap_ev": 0.269, "r2scan_gap_without_tail_states_ev": 0.89, "hse06_gap_ev": 0.374, "hse06_gap_without_tail_states_ev": 1.142, "relaxation": {"converged": true, "steps": 35, "energy_change_ev": -3.192, "largest_force_left_ev_per_angstrom": 0.057}, "structure_from_the_learned_potential": {"cubic_cell_side_angstrom": 14.076, "positions_angstrom": {"Sb": [[6.48, 8.82, 1.812], [7.788, 7.437, 12.347], [8.169, 6.527, 8.597], [13.417, 6.621, 4.5], [13.424, 8.259, 13.202], [13.318, 11.579, 11.143], [10.429, 10.408, 7.239], [2.804, 4.793, 5.793], [1.657, 1.115, 5.471], [2.827, 8.288, 3.716], [4.102, 11.941, 3.417], [5.346, 2.82, 1.16], [7.523, 10.732, 9.845], [9.468, 2.806, 2.602], [1.325, 4.121, 12.745], [6.528, 9.511, 5.925], [3.867, 7.238, 12.396], [11.601, 4.966, 10.519], [13.725, 11.233, 5.164], [10.687, 0.445, 5.606]], "Se": [[1.426, 3.148, 7.228], [7.685, 11.63, 7.362], [6.097, 7.547, 10.094], [12.953, 9.542, 7.061], [7.274, 4.231, 2.202], [8.485, 1.063, 4.275], [3.222, 10.315, 5.31], [5.869, 6.48, 13.934]], "Te": [[9.407, 2.338, 13.141], [11.328, 6.232, 7.948], [1.431, 13.085, 3.038], [9.174, 12.782, 10.975], [6.146, 0.173, 1.864], [2.023, 2.173, 0.896], [12.426, 3.273, 13.464], [5.502, 7.077, 4.198], [9.41, 2.657, 7.807], [0.773, 10.665, 13.451], [10.136, 6.456, 0.153], [10.759, 10.692, 1.286], [0.578, 1.728, 10.507], [1.786, 6.585, 0.23], [3.926, 7.374, 8.297], [3.417, 13.665, 7.106], [1.19, 12.553, 9.075], [0.118, 8.172, 10.49], [10.046, 8.676, 9.799], [1.284, 7.195, 6.555], [12.403, 5.15, 1.417], [5.656, 0.217, 5.519], [13.594, 13.818, 7.066], [9.027, 8.171, 5.829], [0.511, 5.461, 10.055], [7.437, 1.02, 9.019], [10.94, 11.789, 4.512], [3.654, 10.824, 11.294], [2.621, 13.918, 13.568], [7.24, 10.154, 13.301], [4.321, 2.336, 4.275], [5.387, 12.751, 10.221], [6.514, 2.096, 12.55], [3.77, 9.864, 1.362], [12.577, 13.877, 1.684], [7.18, 11.022, 3.595], [10.925, 10.034, 12.614], [12.475, 1.758, 3.728], [6.666, 13.403, 13.354], [11.953, 4.192, 5.953], [6.503, 4.631, 6.885], [13.969, 9.125, 2.981], [3.409, 1.128, 11.212], [1.196, 4.747, 3.433], [9.875, 8.201, 2.282], [8.566, 4.761, 10.889], [13.08, 0.143, 12.229], [5.395, 2.93, 8.72], [11.678, 2.337, 9.493], [3.072, 10.015, 8.699], [11.156, 12.844, 8.996], [9.69, 4.951, 4.471], [9.972, 13.985, 0.53], [3.922, 4.546, 11.555]]}}, "structure_relaxed_by_dft": {"cubic_cell_side_angstrom": 14.076, "positions_angstrom": {"Sb": [[6.497, 9.087, 1.859], [7.629, 7.908, 12.46], [8.242, 6.883, 8.978], [13.122, 6.692, 4.484], [13.862, 7.556, 13.503], [13.201, 10.937, 10.951], [10.246, 10.473, 7.109], [2.681, 5.012, 5.626], [2.304, 1.323, 5.147], [2.537, 8.247, 3.183], [3.89, 11.954, 3.733], [5.424, 2.617, 1.66], [7.67, 11.194, 9.951], [9.75, 2.874, 2.656], [1.85, 3.831, 12.154], [6.212, 9.27, 5.878], [3.757, 7.458, 12.452], [11.512, 5.125, 10.639], [13.716, 11.045, 5.053], [10.513, 0.252, 5.796]], "Se": [[1.839, 3.007, 7.106], [7.929, 11.917, 7.382], [6.108, 8.035, 10.265], [13.005, 9.461, 6.928], [7.51, 4.188, 2.087], [8.686, 0.75, 3.995], [2.774, 10.082, 5.18], [5.853, 6.866, 0.01]], "Te": [[9.354, 2.436, 13.275], [11.197, 6.388, 8.022], [1.074, 12.863, 2.598], [9.484, 13.169, 10.977], [6.045, 13.963, 1.905], [2.228, 2.521, 1.005], [12.27, 3.255, 13.277], [5.636, 7.243, 3.94], [9.325, 2.696, 7.766], [0.955, 10.09, 13.117], [9.89, 6.714, 0.35], [11.143, 11.242, 0.9], [0.078, 0.783, 10.382], [2.179, 6.368, 0.495], [4.384, 6.577, 7.622], [3.848, 13.444, 6.515], [1.398, 12.339, 8.929], [0.819, 7.486, 10.761], [10.401, 8.652, 9.839], [0.966, 7.173, 6.478], [12.177, 4.975, 1.337], [6.379, 0.402, 5.728], [0.048, 13.508, 6.663], [8.833, 8.22, 5.84], [0.495, 4.935, 9.733], [7.443, 1.365, 9.534], [10.889, 11.762, 4.491], [3.549, 11.085, 11.159], [2.279, 13.976, 0.389], [7.278, 10.773, 13.256], [4.958, 2.713, 4.698], [5.451, 12.993, 10.009], [6.199, 2.29, 12.785], [3.758, 10.084, 1.341], [12.356, 14.051, 1.919], [6.836, 11.254, 3.93], [10.944, 9.961, 12.515], [12.422, 1.745, 4.25], [5.87, 13.538, 13.119], [11.692, 4.178, 6.142], [6.451, 4.775, 7.449], [13.762, 8.811, 2.574], [2.722, 1.357, 11.078], [0.629, 4.656, 3.343], [9.975, 8.625, 2.256], [8.543, 5.031, 11.151], [13.262, 13.326, 12.498], [5.083, 2.723, 8.728], [11.379, 2.46, 9.608], [3.082, 9.988, 8.692], [11.408, 12.806, 9.054], [9.374, 4.788, 4.638], [9.799, 13.968, 0.511], [4.293, 4.947, 11.289]]}}, "run_times": ["a learned potential's quench at 0.5 K/ps in LAMMPS, 4 melts to a run, 4 runs (400 atoms): 3,754 to 7,328 s each on 4 vCPUs (AMD EPYC, Intel Xeon).", "a learned potential's quench of 6 small cells in LAMMPS (80 atoms): 258 s on 4 vCPUs (AMD EPYC).", "r²SCAN-D3 relaxation, 6 runs (79 to 82 atoms): 245 to 904 s each on 16 vCPUs (AMD EPYC, Intel Xeon).", "r²SCAN-D3 single point, 6 runs (79 to 82 atoms): 11 to 19 s each on 16 vCPUs (AMD EPYC, Intel Xeon).", "HSE06 single point, 6 runs (79 to 82 atoms): 32 to 77 s each on 16 vCPUs (AMD EPYC, Intel Xeon)."]}